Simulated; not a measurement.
{"formula": "Y3Rh2PtSn3", "space_group": "P-62m", "property": "plasma frequency and Fermi velocity", "method": {"name": "r²SCAN", "program": "The DFT code and BoltzTraP2 26.3.1", "known_error": "In our tests on 28 metals, its plasma frequencies missed the measured ones by 13% in the median and were mostly too high, most of all in the magnets Fe and FeSn, at 1.7 and 2.6 times the measured."}, "notes": ["BoltzTraP2 interpolated the bands from 108 irreducible k-points. The sums over the Fermi surface are at 300 K, without spin–orbit coupling. The plasma frequency is Drude's, unscreened. All electrons are taken to have one mean free path λ, which isn't calculated. Correlations that make electrons heavier are left out."], "structure": {"cell": {"a": 7.493, "c": 3.929}, "sites": [["Y", "3f", 0.4046, 0, 0], ["Rh", "2d", "1/3", "2/3", 0.5], ["Pt", "1a", 0, 0, 0], ["Sn", "3g", 0.7356, 0, 0.5]], "relaxed_in": "r²SCAN", "starting_structure": "a calculated one from the Open Quantum Materials Database"}, "values": {"plasma_frequency_eV": 3.53, "rms_fermi_velocity_1e5_m_per_s": 4.54, "resistivity_times_mean_free_path_1e-16_ohm_m2": 19.8, "lowest_plasma_frequency_eV": 2.67, "highest_plasma_frequency_eV": 4.82, "resistivity_times_mean_free_path_along_best_axis_1e-16_ohm_m2": 11.0, "resistivity_times_mean_free_path_along_worst_axis_1e-16_ohm_m2": 32.9}, "ground_state": {"method": "r²SCAN", "program": "dft", "energy_above_hull_meV_per_atom": 43, "magnetic_order": "none"}, "notes_on_the_results": {"notes": ["The plasma frequency is 2.67 eV in the ab plane and 4.82 along c, with a root mean square of 3.53. On their own k-mesh, these sums have 0.49 states per eV and atom at the Fermi level.", "The resistivity times λ is 32.9 × 10⁻¹⁶ Ω m² in the ab plane and 11.0 along c, with a harmonic mean of 19.8."]}, "run_times": {"this_property": ["r²SCAN single point with band energies, 2 runs (9 atoms, 270 k-points): 32 s (bands at 56 k-points) and 44 s (bands at 108 k-points) on 4 vCPUs (AMD EPYC).", "r²SCAN single point with band energies (9 atoms, 270 k-points, bands at 320 k-points): 20 s on 16 vCPUs (AMD EPYC).", "BoltzTraP2, band interpolation and Boltzmann transport, 2 runs (9 atoms, 6 bands): 5 s (56 irreducible k-points) and 5 s (108 irreducible k-points) on 4 vCPUs (AMD EPYC).", "Together these used 11 vCPU-minutes."]}}